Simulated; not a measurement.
{"formula": "La4N2S3", "space_group": "C2/c", "property": "band gap", "method": {"name": "HSE06, without phonons or spin–orbit coupling, but for the values that name the coupling", "program": "dft", "known_error": "In our tests on 150 semiconductors to which it gave 1 to 4 eV, HSE06 missed the measured gap by 0.3 eV on average, and was up to about 1 eV too narrow in ionic ones."}, "notes": ["HSE06's band edges were sought on its k-mesh, at points where the ground state's bands lie at or near their edges, and where its own levels pointed to a narrower gap. So a place that symmetry doesn't fix is usually taken from those bands, and is only rough.", "Coordinates of k are in the reciprocal axes of the conventional cell."], "values": {"band_gap_eV": 2.58, "gap_type": "indirect", "valence_top_at": "near k = (0.21, 0.67, −0.18)", "conduction_bottom_at": "near k = (0, 0.45, 0)", "least_direct_gap_eV": 2.66, "least_direct_gap_at": "near k = (0, 0.52, 0)", "band_gap_with_spin_orbit_eV": 2.58}, "structure": {"cell": {"a": 12.999, "b": 10.131, "c": 6.498, "beta": 90.67}, "sites": [["La", "8f", 0.1226, 0.1774, 0.4675], ["La", "8f", 0.1608, 0.4183, 0.9333], ["N", "8f", 0.2038, 0.3739, 0.5874], ["S", "4e", 0, 0.4021, 0.25], ["S", "8f", 0.1177, 0.1303, 0.972]], "relaxed_in": "r²SCAN", "starting_structure": "a calculated one from the Alexandria database"}, "ground_state": {"method": "r²SCAN", "program": "dft", "energy_above_hull_meV_per_atom": 0, "band_gap_eV": 2.02, "magnetic_order": "none"}, "notes_on_the_results": {"notes": ["At their nearest, the two edges' k-points lie 0.25 Å⁻¹ apart.", "Spin–orbit coupling doesn't change the gap in r²SCAN on this structure, and so is taken not to change HSE06's."]}, "run_times": {"this_property": ["HSE06 single point with band energies (18 atoms, 36 k-points, bands at 7 k-points): 36 s on 16 vCPUs (AMD EPYC).", "r²SCAN+SOC single point with band energies (18 atoms, 24 k-points, with a search for the band edges over many further k-points): 22 s on 16 vCPUs (AMD EPYC).", "Together these used 15 vCPU-minutes.", "Of these, the runs added for a study of the band edges with spin–orbit coupling (methods run: r²SCAN+SOC) used 5.9 vCPU-minutes.", "A calculation may also rest on runs that weren't added for it."]}}